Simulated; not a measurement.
{"formula": "Li2Ti3O7", "space_group": "P2_1/m", "property": "effective masses", "method": {"name": "r²SCAN without spin–orbit coupling or phonons, as the bare bands' conductivity masses, averaged over each edge's carriers at 300 K", "program": "The DFT code and BoltzTraP2 26.3.1", "known_error": "We have no test on bands as narrow as its holes', whose masses depend strongly on the functional, and whose real carriers often hop as small polarons, while in our tests the electrons' masses of 12 semiconductors were 8% off HSE06's."}, "notes": ["A carrier's mass is the harmonic mean over directions.", "The distance to the next band is the least at one k-point, among the states within 0.1 eV of the edge.", "Values are capped at 50 mₑ. A heavier mass is only rough, and the interpolation's noise can make it far too light.", "Coordinates of k are in the reciprocal axes of the conventional cell.", "The remaining notes are on the crystal's structure and ground state.", "In a wide-gap oxide of Ti, V, Nb, Ta, Mo or W, the gap in r²SCAN is typically 0 to 15% below the measured edge of absorption, by our tests."], "caution": "The crystal's structure or ground state is in some doubt; see the notes after the results.", "structure": {"cell": {"a": 7.535, "b": 3.727, "c": 9.363, "beta": 97.35}, "sites": [["Li", "2e", 0.0741, 0.25, 0.0939], ["Li", "2e", 0.9004, 0.25, 0.6751], ["Ti", "2e", 0.2345, 0.25, 0.8416], ["Ti", "2e", 0.3348, 0.25, 0.5322], ["Ti", "2e", 0.4473, 0.25, 0.2211], ["O", "2e", 0.0093, 0.25, 0.8756], ["O", "2e", 0.1465, 0.25, 0.6291], ["O", "2e", 0.2432, 0.25, 0.3366], ["O", "2e", 0.3207, 0.25, 0.051], ["O", "2e", 0.4929, 0.25, 0.7425], ["O", "2e", 0.5944, 0.25, 0.4513], ["O", "2e", 0.6957, 0.25, 0.1641]], "relaxed_in": "r²SCAN", "starting_structure": "a calculated one from the Materials Project"}, "values": {"electron_mass_mₑ": 2.6, "electron_masses_by_direction_mₑ": {"along b": 0.98, "along c": 7.5, "normal to the bc plane": "over 50"}, "electron_density_of_states_mass_mₑ": 5.2, "effective_density_of_conduction_states_at_300_K_per_cm3": 3e+20, "conduction_bottom_at": "Γ", "distance_to_the_next_conduction_band_eV": 0.01, "hole_mass_mₑ": 7.3, "hole_masses_by_direction_mₑ": {"along b": 5.1, "at 4° from the normal to the bc plane": 8.3, "at 4° from c": 11}, "hole_density_of_states_mass_mₑ": 11, "effective_density_of_valence_states_at_300_K_per_cm3": 9e+20, "valence_top_at": "near k = (0.48, 0.41, −0.46)", "distance_to_the_next_valence_band_eV": 0.0}, "ground_state": {"method": "r²SCAN", "program": "dft", "energy_above_hull_meV_per_atom": 20, "magnetic_order": "none"}, "notes_on_the_results": {"notes": ["Electrons, whose edge lies at Γ: 0.98 mₑ along b, 7.50 along c and 210 normal to the bc plane, with a harmonic mean of 2.60. Their density-of-states mass, with all bands and valleys, is 5.20 mₑ. At the edge's own wavevector, the next band lies 0.13 eV higher. Among the states within 0.1 eV of the edge, that vertical distance falls to about 0.01 eV.", "The remaining notes are on the crystal's structure and ground state.", "Learned potentials relaxed some other structures of this formula and put them higher, and DFT didn't calculate them, so one may still be lower."]}, "run_times": {"this_property": ["r²SCAN single point with band energies, 5 runs (24 atoms, 36 k-points): from 9 s (bands at 64 k-points) to 32 s (bands at 320 k-points) on 16 vCPUs (AMD EPYC), summing to 99 s.", "r²SCAN single point with band energies (24 atoms, 36 k-points, bands at 1 k-point): 10 s on 4 vCPUs (AMD EPYC).", "BoltzTraP2, band interpolation and Boltzmann transport (24 atoms, 10 bands, 572 irreducible k-points): 9 s on 4 vCPUs (AMD EPYC).", "Together these used 28 vCPU-minutes."]}}